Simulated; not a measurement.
{"molecule": "Te(NH2)", "what": "The cross section and rate for the ionisation of amidotellurium by electrons, with its polarisability, in the gas", "formula": "H2NTe", "ligands": {"NH2": "amido"}, "about": "Each species is calculated as one molecule in vacuum, in its lowest form found. Molecules are chosen to fill series, and some have never been made.", "series": ["The ions of M(NH2), in the gas", "The ions of TeX, in the gas"], "method": {"structure": "The lowest form found of the neutral, a doublet, from starts that the learned potential OrbMol-v2 proposed. It was relaxed in ωB97X-D3(BJ), in PySCF.", "cross_section": "The binary-encounter-Bethe (BEB) model of Kim and Rudd (Phys. Rev. A 50, 3954), a formula with no fitted constant, on the binding and kinetic energies of Hartree–Fock orbitals from PySCF 2.15.1. Those are in def2-TZVP. The level with the largest share (93%) of the orbital that ωB97X-D3(BJ)'s ion lacks is moved to ωB97M-V's vertical ionisation energy, as is any that lies above that, and the others keep Hartree–Fock's energies, which are often too deep. The rates depend strongly on those levels, so they're rougher than the peak. It's the total over all the ions that a collision gives, but leaves out excitation followed by autoionisation. Orbitals of like energies are listed together. Atoms beyond Ne have that basis uncontracted, and SBKJC core potentials, after Huo and Kim (Chem. Phys. Lett. 319, 576). Ionisation from those cores is left out.", "on_G₀W₀'s_levels": "The same sum, on ωB97X-D3(BJ)'s orbitals in that basis, with their binding energies from PySCF's G₀W₀ (density-fitted, by analytic continuation), and with no level moved. Each estimates a band of the photoelectron spectrum, without spin–orbit coupling, though beyond about 20 eV a real band often breaks up into satellites. Levels that DFT puts deeper than 40 eV only keep DFT's energies, and are marked so. A level's make-up is Löwdin's, in the free atoms' orbitals. Each spin has levels of its own, which only roughly stand for the ion's multiplets.", "dipole_and_polarisability": "ωB97M-V without its VV10 term, in PySCF, with all electrons in x2c-TZVPPall and diffuse functions. The polarisability is the electronic part alone, from the dipole in small static fields."}, "checks_against_measurements": ["On 13 measured peak cross sections of main-group molecules (etchants, CO2 and halides of Si, Ga, Ge and Sn), BEB on Hartree–Fock's levels is off by a mean of 1.54 Å² (20.6%), and it misses the limits that were set beforehand (20% in values, 50% in their differences, and 85% of those with the right sign). Its mean signed error is -9.8%, and its largest is 3.71 Å². Its differences between related molecules are 38% off, and 10 of the 11 that are clearly not zero have the right sign. On those 13, BEB on G₀W₀'s levels is off by 22.7%, and misses the limits too. On 7 more (alcohols, oxides of nitrogen and C2H2), which are too few to judge, the two are off by 12.5% and 20.6%, or 16.1% and 19.5% with a rough value for SiMe4.", "The rates, and the cross sections away from the peak, aren't checked.", "On 240 measured photoelectron bands up to 20 eV, of 50 small closed-shell molecules with no metal (matched in order), G₀W₀ is off by a mean of 0.24 eV (1.6%) and at most 1.0 eV, which passes the limit of 3% that was set beforehand. On 58 measured first bands of closed shells, many with heavy atoms, G₀W₀ is off by a mean of 0.15 eV (1.3%) and at most 0.5 eV, which passes the limit of 3% that was set beforehand. Radicals' aren't checked.", "On 16 measured polarisabilities (of hydrides, halides, three metallocenes and OsO4), ωB97M-V is off by a mean of 0.31 Å³ (3.6%), which passes the limit of 6% that was set beforehand, as do its trends. It had no case like this one, so this counts as unchecked."], "vertical_ionisation_energy_eV": {"ωB97M-V": 8.22, "PBE0-D3(BJ)": 8.17, "r²SCAN-D4": 8.12, "B2GP-PLYP-D3(BJ)": 8.13, "CCSD(T)": 8.18}, "Hartree–Fock_orbitals_[binding_eV,kinetic_eV,electrons]": [[8.1, 12.1, 1, "moved to the ionisation energy"], [8.5, 12.2, 1], [9.0, 20.7, 1], [11.1, 34.4, 1], [13.0, 33.8, 1], [13.6, 27.4, 1], [14.3, 30.9, 1], [18.4, 35.3, 2], [20.4, 18.5, 1], [21.9, 16.5, 1], [31.2, 47.4, 2], [423.6, 601.9, 2]], "BEB_cross_section_Å²": {"10 eV": 0.677, "12 eV": 1.57, "15 eV": 2.85, "20 eV": 4.58, "30 eV": 6.68, "50 eV": 7.94, "70 eV": 7.89, "100 eV": 7.31, "200 eV": 5.44, "500 eV": 3.04, "1000 eV": 1.81}, "its_peak": {"eV": 58, "Å²": 7.99}, "BEB_rate_coefficient_for_Maxwellian_electrons_m³_per_s": {"kT = 2 eV": {"value": 7.5e-16, "with_the_methods'_highest_and_lowest_ionisation_energies": [7.5e-16, 7.7e-16]}, "kT = 3 eV": {"value": 4.2e-15, "with_the_methods'_highest_and_lowest_ionisation_energies": [4.2e-15, 4.3e-15]}, "kT = 5 eV": {"value": 1.9e-14, "with_the_methods'_highest_and_lowest_ionisation_energies": [1.9e-14, 2e-14]}, "kT = 10 eV": {"value": 7.5e-14, "with_the_methods'_highest_and_lowest_ionisation_energies": [7.5e-14, 7.6e-14]}}, "on_G₀W₀'s_levels": {"G₀W₀_levels_[binding_eV,kinetic_eV,electrons,make-up]": [[8.1, 12.4, 1, "98% Te 5p"], [8.4, 12.5, 1, "98% Te 5p"], [8.4, 22.2, 1, "75% Te 5p, 24% N 2p"], [10.5, 33.8, 1, "80% N 2p"], [11.6, 33.5, 1, "73% N 2p, 25% Te 5p"], [13.2, 29.7, 1, "41% N 2p, 28% Te 5p"], [13.6, 31.4, 1, "46% N 2p, 27% Te 5p"], [17.3, 36.0, 2, "66% N 2p, 30% H 1s"], [18.9, 18.2, 1, "65% Te 5s, 28% N 2p"], [19.8, 17.2, 1, "70% Te 5s, 24% N 2p"], [27.1, 47.8, 2, "62% N 2s, 26% H 1s"], [392.6, 601.4, 2, "100% N 1s", "DFT's"]], "BEB_cross_section_Å²": {"10 eV": 0.83, "12 eV": 1.81, "15 eV": 3.24, "20 eV": 5.11, "30 eV": 7.37, "50 eV": 8.66, "70 eV": 8.57, "100 eV": 7.91, "200 eV": 5.85, "500 eV": 3.26, "1000 eV": 1.94}, "its_peak": {"eV": 56, "Å²": 8.7}, "BEB_rate_coefficient_for_Maxwellian_electrons_m³_per_s": {"kT = 2 eV": 8.9e-16, "kT = 3 eV": 4.9e-15, "kT = 5 eV": 2.2e-14, "kT = 10 eV": 8.4e-14}, "agreement": "Its first level, at 8.07 eV, is 3% below ωB97M-V's vertical ionisation energy without its spin–orbit shift. Its peak is 9% above that on Hartree–Fock's levels, and its rate at kT = 3 eV is 16% above theirs."}, "in_ωB97M-V": {"dipole_moment_D": 1.45, "mean_polarisability_Å³": 7.7}, "atoms_in_ωB97X-D3(BJ)_Å": "Te 0.000 0.000 0.000; N -1.622 0.968 0.545; H -1.632 1.487 1.407; H -2.269 1.298 -0.151", "run_times": ["ωB97X-D3(BJ) relaxations of a neutral species, with its vibrations, and its single points in four functionals and with spin–orbit coupling, and its ions at that structure, its Hartree–Fock orbitals and its dipole in small fields, in PySCF (4 atoms): 158 s on 4 vCPUs (AMD EPYC).", "ωB97X-D3(BJ) single points of a neutral and its cation, with the neutral's Hartree–Fock orbitals and G0W0 levels, in PySCF (4 atoms): 12 s on 4 vCPUs (AMD EPYC)."]}